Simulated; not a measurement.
{"formula": "NiIr2", "space_group": "Immm", "property": "plasma frequency and Fermi velocity", "method": {"name": "r²SCAN", "program": "The DFT code and BoltzTraP2 26.3.1", "known_error": "In our tests on 28 metals, its plasma frequencies missed the measured ones by 13% in the median and were mostly too high, most of all in the magnets Fe and FeSn, at 1.7 and 2.6 times the measured."}, "notes": ["BoltzTraP2 interpolated the bands from 2155 irreducible k-points. The sums over the Fermi surface are at 300 K, without spin–orbit coupling. The plasma frequency is Drude's, unscreened. All electrons are taken to have one mean free path λ, which isn't calculated. Correlations that make electrons heavier are left out."], "values": {"plasma_frequency_eV": 6.32, "rms_fermi_velocity_1e5_m_per_s": 4.46, "resistivity_times_mean_free_path_1e-16_ohm_m2": 5.92, "lowest_plasma_frequency_eV": 5.67, "highest_plasma_frequency_eV": 6.9, "resistivity_times_mean_free_path_along_best_axis_1e-16_ohm_m2": 5.21, "resistivity_times_mean_free_path_along_worst_axis_1e-16_ohm_m2": 6.75}, "structure": {"cell": {"a": 2.703, "b": 3.687, "c": 7.849}, "sites": [["Ni", "2a", 0, 0, 0], ["Ir", "4i", 0, 0, 0.3348]], "relaxed_in": "r²SCAN", "starting_structure": "a calculated one, made by putting other elements into a structure from the Materials Project or the Crystallography Open Database and relaxing it with the learned potential PET-OMat"}, "ground_state": {"method": "r²SCAN", "program": "dft", "energy_above_hull_meV_per_atom": 7, "magnetic_order": "none"}, "notes_on_the_results": {"notes": ["The plasma frequency is 6.90 eV along a, 6.32 along b and 5.67 along c, with a root mean square of 6.32.", "The resistivity times λ is 5.21 × 10⁻¹⁶ Ω m² along a, 5.99 along b and 6.75 along c, with a harmonic mean of 5.92."]}, "run_times": {"this_property": ["r²SCAN single point with band energies, 4 runs (3 atoms, 1,125 k-points): from 6 s (bands at 308 k-points) to 13 s (bands at 320 k-points) on 4 vCPUs, summing to 34 s.", "r²SCAN single point with band energies (3 atoms, 1,125 k-points, bands at 2,155 k-points): 7 s on 16 vCPUs (AMD EPYC).", "BoltzTraP2, band interpolation and Boltzmann transport, 3 runs (3 atoms, 7 bands): from 14 s (795 irreducible k-points) to 31 s (2,155 irreducible k-points) on 4 vCPUs (AMD EPYC), summing to 60 s.", "Together these used 8.1 vCPU-minutes."]}}